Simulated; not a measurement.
{"formula": "Ba3(BO3)P", "space_group": "P6_3/mmc", "property": "point defect", "of": {"defect": "B vacancy"}, "method": {"name": "r²SCAN supercell at one k-point, searched from several starting structures in PBEsol, corrected for its size, and set against HSE06's band edges", "program": "VASP 6.6.1, with our DFT code for the band edges and the permittivity, and pydefect 0.10.1 for the correction", "known_error": "This sort of defect wasn't checked systematically, but donors' levels deeper than 0.1 eV were 0.4 eV from measured ones on average, and anion vacancies' 0.6 eV, and localised holes were up to 0.8 eV too deep; formation energies were 0.5 eV off for Schottky and Frenkel pairs, nearly all in halides, and a like calculation of neutral oxygen vacancies was 0.8 eV off."}, "notes": ["Charges from +1 to −3 were calculated, in a supercell of 48 atoms whose images lie 9.6 Å apart. There, at one mean-value k-point, away from Γ, VASP relaxed 19 defect structures with PBEsol, and then, with r²SCAN, the best at each charge that the defect held. A relaxation stops, often at its first step in the second functional, once it is predicted to gain under 4 meV more in the first or 8 meV in the second, and that gain is counted. One that runs out of steps may have up to 50 meV left. The size correction (after Kumagai and Oba) uses a static permittivity of 14.5 to 15.4 by axis.", "At a charge of −1 or above, the vacancy's holes can bond the anions around it in many ways. So further starting structures brought those anions together, or moved one towards the empty site. The most promising new structures, if any, were also relaxed in r²SCAN, and count where it finds them clearly lower. A still lower one isn't ruled out.", "O₂ is taken as no richer than at 1000 K and 1 bar, and all else is at 0 K.", "The remaining notes are on the crystal's structure and ground state.", "The gap in r²SCAN is typically 20 to 30% too narrow, by our tests."], "caution": "Some of these results are doubtful; see the notes after them.", "values": {"host_band_gap_eV": 2.27, "stable_charges": [0, -1, -2, -3], "further_charges_may_be_stable": true, "transition_levels": [{"charges": "0/-1", "above_valence_band_eV": null, "below_conduction_band_eV": null}, {"charges": "-1/-2", "above_valence_band_eV": null, "below_conduction_band_eV": null}, {"charges": "-2/-3", "above_valence_band_eV": 1.02, "below_conduction_band_eV": 1.25, "kind": "hole localised at the defect"}], "formation_energy_with_fermi_level_at_valence_band_top_eV": {"+1": 7.84, "0": null, "-1": 7.63, "-2": 7.77, "-3": 8.79}, "formation_energy_with_fermi_level_in_mid_gap_eV": 5.39, "growth_for_these_energies": {"favours_the_defect": "most", "chemical_potentials_from_elements_at_0_K_eV": {"B": -2.09}, "in_equilibrium_with": ["solid BaO from the Materials Project", "solid Ba₄P₂O from the Materials Project", "solid Ba₃(PO₄)₂ from the Materials Project"]}, "opposite_growth": {"chemical_potentials_from_elements_at_0_K_eV": {"B": -0.29}, "in_equilibrium_with": ["solid Ba₃(BO₃)₂ from our own calculations", "solid BaB₆ from the Materials Project", "solid Ba₃P₄ from the Materials Project"], "adds_to_formation_energy_eV": 1.79}, "unpaired_electrons": {"-1": 0, "-2": 1, "-3": 0}, "capture_of_a_carrier": {"charge_before": -2, "captures": "electron", "zero_phonon_line_eV": 1.25, "relaxation_energy_eV": 0.63, "mean_phonon_energy_meV": 37, "huang_rhys_factor": 16.8, "classical_barrier_to_nonradiative_capture_eV": 0.15, "emission_peak_if_radiative_eV": 0.62, "emission_width_at_300_K_eV": 0.46}}, "structure": {"cell": {"a": 5.515, "c": 13.615}, "sites": [["Ba", "2b", 0, 0, 0.25], ["Ba", "4f", "1/3", "2/3", 0.5989], ["B", "2c", "1/3", "2/3", 0.25], ["P", "2a", 0, 0, 0], ["O", "6h", 0.4785, 0.957, 0.25]], "relaxed_in": "r²SCAN", "starting_structure": "a measured one from the Crystallography Open Database"}, "ground_state": {"method": "r²SCAN", "program": "our DFT code", "energy_above_hull_meV_per_atom": 0, "magnetic_order": "none"}, "notes_on_the_results": {"notes": ["Aligned by the mean electrostatic potential, HSE06's valence-band top lies 0.34 eV below r²SCAN's, and its conduction-band bottom 0.21 eV above r²SCAN's, whose gap is 1.73 eV with the supercell's settings. Unless it is said below, a deep level stays put while those edges move, so its depth changes by that edge's shift.", "The level (0/−1) isn't settled: at a charge of 0, its hole might trap itself in so polar a crystal, and no distortion that would trap it was calculated. The level (−1/−2) isn't settled, since if the localised hole comes out too deep, it comes out too near the valence band. The crossing (−1/−3) doesn't depend on that, and lies 0.58 eV above the valence-band top. At the level (−2/−3) the hole is localised on a single O (one with 4 Ba neighbours). Its energy is taken from the orbital that it empties, in the distorted cell with that orbital filled, since r²SCAN would spread it out, and moves with the valence-band top from r²SCAN to HSE06. It isn't known whether the defect can turn positive.", "At a charge of −3, its 3 nearest O (at first 1.39 Å away) move about 0.45 Å outwards. At a charge of −1, its 3 nearest O (at first 1.39 Å away) move by up to 0.6 Å outwards and 0.3 Å inwards, and two O have formed a bond of 1.51 Å. At a charge of −2 the defect has the localised hole. 71% of its orbital is on one O, with 7% on another O nearby. The first O's 4 bonds to Ba, of 2.43 to 2.54 Å, lengthen by between 0.08 and 0.18 Å.", "At a charge of +1 it or the atoms near it can rearrange, but the best such structure that was found misses being stable by 0.25 eV where it comes nearest: one O atom nearby moves 1.2 Å, into the empty site, and then has 2 O at 1.45 Å.", "At a charge of −2 the defect can capture an electron from the conduction-band bottom, which frees 1.25 eV. The atoms then move, by 3.1 amu^½ Å in mass-weighted distance, and give 0.63 eV to phonons, so the emission peaks at 0.62 eV. Of that relaxation, 0.11 eV is the correction for the cell's size, mostly for the ions' polarisation beyond it. The motion and its forces are only those within the cell. By the forces that set off that motion, the phonons' mean energy is 37 meV, and so the Huang–Rhys factor is 17. That makes the band 0.36 eV wide at half its height in the cold, and 0.46 eV at 300 K. The two states' parabolas cross 0.15 eV up, which is the classical barrier to capture without light. Any error in HSE06's gap passes into these energies. Stiff modes rule the phonons' mean energy, so the Huang–Rhys factor is a lower bound. In our tests in GaN, this method's emission peaks were 0.15 to 0.9 eV too low.", "These further numbers aren't settled. A state at a charge of 0 isn't counted, since this method can't put a further, loosely held hole on the same footing as the trapped first one. If it is counted, then by r²SCAN's own states, at +1, 0, −1, −2 and −3, without the trapped one, (0/−1) lies 0.37 eV above the valence-band top.", "With the Fermi level at the valence-band top, P on B's site and a distant vacancy of P together cost 6.9 eV less, so there this vacancy may turn into such a pair.", "These numbers aren't settled, and are only for information. With the Fermi level at the valence-band top, the formation energy came out at 7.59 eV or less at a charge of 0. A bound isn't a run's energy, but that of the next charge with a weakly bound carrier added. Counted from the valence-band top, the runs put the level (−1/−2) at 0.14 eV.", "The size correction reaches 1.7 eV, so the energy at a charge of −3 is less sure. Only the nearest neighbours are listed, so longer bonds may be left out."]}, "run_times": {"this_property": ["Our DFT code, r²SCAN single point (16 atoms, 32 k-points): 7 s on 4 vCPUs (AMD EPYC).", "Our DFT code, HSE06 single point with band energies (16 atoms, 32 k-points, bands at 1 k-point): 40 s on 16 vCPUs (AMD EPYC).", "Our DFT code, r²SCAN single point with band energies (16 atoms, 81 k-points, bands at 4 k-points): 11 s on 4 vCPUs (AMD EPYC).", "Our DFT code, r²SCAN DFPT Γ-point phonons, permittivity and Born charges with their ground state (16 atoms, 50 k-points, further k-points of its own for the field's response): 51 s on 16 vCPUs (AMD EPYC).", "pydefect, finite-size charge corrections, 25 runs: 2 to 5 s each on 4 vCPUs, summing to 55 s.", "Its runs, timed or not, include those on the perfect crystal, and any on an element, but not those behind its hull of competing phases."]}}